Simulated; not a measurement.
{"title": "The residual resistivity of NiSi (MnP type) with Ag on sites of Ni, 3.1 for each 100 of all its sites, which is 6% of its Ni sites", "composition, at.%": {"Ni": 46.9, "Si": 50.0, "Ag": 3.1}, "the perfect crystal": "NiSi (MnP type), Pnma (62)", "series": ["The residual resistivity of NiSi (MnP type) with Ag on sites of Ni", "The residual resistivity of NiSi (MnP type) with defects, about 3 for each 100 of all the crystal's sites", "The residual resistivity of silicides with Ag on sites of the other element, about 3 for each 100 of all the crystal's sites"], "method": "The Kubo–Greenwood formula, summed by our own script on the levels and velocities of plane-wave PAW DFT in VASP 6.6.1, in r²SCAN, PBEsol and LDA, all on structures that PBEsol relaxed at 400 eV on 2×2×2 k-points. Each method has one self-consistent run on each cell, on 8 other inequivalent k-points, at 400 eV, with a Gaussian smearing of 0.1 eV and the PBE PAW datasets Si, Ni and Ag. These cells have no spin, since PBEsol, begun with parallel moments, had kept none over 0.15 μB by the end of its relaxation, though its iterations can lose weak ones. A periodic cell conducts perfectly by itself, so each one's conductivity, as a mean over directions, was summed with an added scattering rate η of 0.1 to 0.5 eV (a Lorentzian's half width), and fitted to 1/(ρ + aη) + cη. The result is the cells' mean ρ, and the extrapolation is our own. The atoms are at rest, so it leaves out phonons, as well as grain boundaries, surfaces, spin–orbit coupling and localisation beyond the cell.", "structures found by": "Three supercells of different shapes each had 96 Ni and 96 Si sites. In each, 6 random Ni atoms were replaced by Ag. Each cell was shaken and relaxed on the learned potential PET-MAD, and PBEsol then relaxed its atoms and its cell. The disorder is frozen in, and wasn't annealed. We didn't calculate whether the crystal would hold so much, or would hold it in this form, so a real film may instead have other defects, clusters or a second phase.", "our tests": "We compared about 680 of our results with about 3 defects for each 100 sites, in PBEsol, with the dilute limit by another method and program, which they needn't match exactly. In hosts with ample carriers, about 530 defects with no spin gave a median of 0.99 times that limit, with four fifths between 0.78 and 1.22 times, and all between 0.3 and 2.5. Another 70 weak scatterers, whose limit is under 5 µΩ·cm, gave 0.8 to 2.3 times, and 34 that were run with spin 0.2 to 1.9. In semimetals and other hosts with few carriers, 46 gave 0.1 to 3.3 times. That leaves out the cases that we call unresolved and ten whose guests lay in another place, and no larger amount was compared. The functionals share these errors, so their spread is no bound on them.", "lab check": "This method narrowly passed its lab check on crystals. r²SCAN (or PBEsol, for three with moments) was off by a factor of 1.32 on average, where our limit for passing is 1.35, against the measured residual resistivities of 21 crystals with 2 to 26% of vacancies or solutes. It gave 0.6 to 1.3 times the measured value, but 3.5 times for one nitride whose perfect crystal is unstable. It put in the right order all ten pairs that differ only in amount, and whose measured values differ by over 20%. None had interstitials or exchanged atoms, and none was of NiAl, TiN, Ru, Mo, Rh or Ir.", "doubts": ["The perfect crystal should give zero, but gives 0.92 µΩ·cm in r²SCAN, 0.95 µΩ·cm in PBEsol and 0.94 µΩ·cm in LDA, as the fit can take low transitions between a crystal's own bands for scattering. This value may be too high by about as much.", "Some of these results are doubtful; see the notes after them."], "the methods' range, as % of their mean": 11, "each element's rough share of the states at the Fermi level within the atoms' spheres, in r²SCAN, %": {"Ni": 77, "Si": 20, "Ag": 2}, "the first cell": {"vectors, Å": [[-0.009, 6.76, -11.139], [-10.296, -6.745, -5.569], [-10.289, 6.747, 5.554]], "atoms, Å": [["Si", -14.5, 0.83, -5.08], ["Si", -13.78, 2.53, -2.31], ["Si", -11.21, 2.53, -0.52], ["Si", -11.95, 0.84, -3.28], ["Si", -14.51, 0.85, 0.44], ["Si", -13.71, 9.21, -7.95], ["Si", -11.23, 9.3, -6.08], ["Si", -11.95, 7.6, -8.86], ["Si", -14.5, 4.23, -10.67], ["Si", -13.8, 5.9, -7.88], ["Si", -11.25, 5.94, -6.05], ["Si", -11.99, 4.23, -8.85], ["Si", -14.49, 4.18, -5.08], ["Si", -13.74, 5.88, -2.3], ["Si", -11.2, 5.91, -0.48], ["Si", -11.95, 4.2, -3.26], ["Si", -14.5, 4.23, 0.44], ["Si", -3.37, -0.74, -2.37], ["Si", -11.25, 12.67, -6.11], ["Si", -11.96, 4.22, 2.27], ["Si", -14.48, 7.59, -5.06], ["Si", -3.46, 2.52, -7.85], ["Si", -11.21, 9.27, -0.48], ["Si", -11.95, 7.59, -3.26], ["Si", -9.38, -2.53, -5.11], ["Si", -8.66, -0.83, -2.33], ["Si", -6.12, 6.01, -11.51], ["Si", -6.91, -2.52, -3.42], ["Si", -9.59, 0.78, -10.6], ["Si", -8.76, 2.55, -7.71], ["Si", -5.95, 2.53, -6.17], ["Si", -6.74, 0.74, -8.73], ["Si", -9.49, 0.77, -5.14], ["Si", -8.73, 2.54, -2.17], ["Si", -6.06, 2.53, -0.49], ["Si", -6.75, 0.75, -3.17], ["Si", -9.4, 0.85, 0.47], ["Si", -8.7, 9.38, -7.99], ["Si", -5.98, 9.36, -6.01], ["Si", -6.73, 7.61, -8.98], ["Si", -9.49, 4.31, -10.75], ["Si", -8.74, 5.82, -7.97], ["Si", -5.98, 5.84, -5.97], ["Si", -6.73, 4.37, -8.72], ["Si", -9.47, 4.31, -5.14], ["Si", -8.65, 5.91, -2.3], ["Si", -6.07, 5.92, -0.47], ["Si", -6.74, 4.32, -3.16], ["Si", -9.38, 4.24, 0.46], ["Si", -8.64, 5.9, 3.25], ["Si", -16.35, 5.92, -11.66], ["Si", -6.79, 4.22, 2.29], ["Si", -9.49, 7.6, -4.99], ["Si", -8.7, 9.2, -2.4], ["Si", -16.28, 2.44, -6.0], ["Si", -6.79, 7.6, -3.26], ["Si", -9.36, 7.59, 0.47], ["Si", -18.93, 2.53, -2.3], ["Si", -16.36, 2.53, -0.52], ["Si", -17.09, 0.84, -3.26], ["Si", -9.39, 10.97, -5.15], ["Si", -19.06, 5.89, -8.1], ["Si", -16.17, 5.91, -5.96], ["Si", -17.0, 4.24, -8.98], ["Si", -4.21, 0.86, -5.1], ["Si", -3.5, 2.53, -2.31], ["Si", -11.22, -4.22, -6.06], ["Si", -1.63, 0.86, -3.28], ["Si", -4.2, 0.87, 0.48], ["Si", -13.81, 2.54, -13.46], ["Si", -11.23, 2.56, -11.63], ["Si", -11.97, 0.88, -14.41], ["Si", -4.13, 4.23, -10.51], ["Si", -3.46, 5.94, -7.86], ["Si", -11.25, -0.85, -11.63], ["Si", -1.69, 4.24, -8.83], ["Si", -4.2, 4.21, -5.06], ["Si", -13.76, -0.84, -7.86], ["Si", -11.25, -0.87, -6.07], ["Si", -11.97, -2.55, -8.82], ["Si", -14.51, -2.52, -5.09], ["Si", -13.79, -0.83, -2.32], ["Si", -11.28, 5.93, -11.65], ["Si", -11.98, -2.53, -3.28], ["Si", -14.51, 0.85, -10.68], ["Si", -13.79, 2.53, -7.88], ["Si", -11.23, 2.53, -6.05], ["Si", -11.97, 0.87, -8.83], ["Si", -9.4, -5.91, -5.12], ["Si", -8.71, 2.63, -13.55], ["Si", -5.9, 2.53, -11.55], ["Si", -17.0, 7.6, -9.01], ["Si", -9.48, -2.53, -10.54], ["Si", -8.67, -0.85, -7.86], ["Si", -6.07, -0.84, -6.05], ["Si", -17.09, 4.21, -3.25], ["Ni", -15.39, 0.85, -1.76], ["Ni", -12.91, 2.52, -4.53], ["Ni", -10.34, 2.54, -3.84], ["Ni", -12.82, 0.86, -1.07], ["Ni", -15.37, 7.61, -7.34], ["Ni", -12.91, 2.53, 1.0], ["Ni", -10.37, 2.54, 1.69], ["Ni", -12.82, 7.59, -6.62], ["Ni", -15.38, 4.19, -7.32], ["Ni", -12.94, 5.92, -10.11], ["Ni", -10.42, 5.93, -9.43], ["Ni", -12.83, 4.22, -6.62], ["Ni", -15.39, 4.21, -1.75], ["Ni", -12.91, 5.89, -4.52], ["Ni", -10.37, 5.9, -3.8], ["Ni", -12.81, 4.21, -1.05], ["Ni", -12.9, 5.91, 1.01], ["Ni", -10.33, 5.91, 1.73], ["Ni", -12.83, 10.97, -6.65], ["Ni", -5.04, 0.8, -7.31], ["Ni", -12.89, 9.26, -4.53], ["Ni", -10.39, 9.33, -3.85], ["Ni", -12.8, 7.59, -1.05], ["Ni", -10.3, 4.25, -12.92], ["Ni", -7.79, -0.78, -4.56], ["Ni", -5.16, -0.82, -3.87], ["Ni", -7.71, 4.24, -12.23], ["Ni", -10.29, 0.83, -7.32], ["Ni", -5.18, 2.53, -9.33], ["Ni", -7.7, 0.83, -6.61], ["Ni", -10.27, 0.82, -1.76], ["Ni", -5.19, 2.52, -3.82], ["Ni", -7.7, 0.84, -1.02], ["Ni", -10.27, 7.61, -7.33], ["Ni", -7.77, 2.55, 1.01], ["Ni", -5.18, 2.56, 1.73], ["Ni", -10.32, 4.24, -7.32], ["Ni", -7.83, 5.89, -10.1], ["Ni", -5.14, 5.94, -9.38], ["Ni", -7.69, 4.29, -6.6], ["Ni", -10.26, 4.25, -1.74], ["Ni", -7.76, 5.88, -4.49], ["Ni", -5.15, 5.92, -3.81], ["Ni", -7.67, 4.24, -1.02], ["Ni", -10.28, 10.99, -7.35], ["Ni", -7.76, 5.91, 1.04], ["Ni", -15.49, -0.84, -3.83], ["Ni", -7.67, 10.95, -6.64], ["Ni", -10.26, 7.59, -1.74], ["Ni", -7.76, 9.29, -4.53], ["Ni", -15.47, 2.51, -9.4], ["Ni", -7.67, 7.62, -1.06], ["Ni", -10.24, 7.59, 3.8], ["Ni", -18.05, 2.52, -4.5], ["Ni", -15.48, 2.52, -3.81], ["Ni", -17.97, 0.83, -1.06], ["Ni", -10.28, 10.95, -1.76], ["Ni", -18.07, 5.91, -10.18], ["Ni", -15.45, 5.92, -9.43], ["Ni", -5.07, 0.82, -1.71], ["Ni", -2.62, 2.53, -4.53], ["Ni", -10.35, -4.25, -9.37], ["Ni", -2.51, 0.89, -1.05], ["Ni", -5.11, 7.6, -7.31], ["Ni", -12.92, -4.21, -4.54], ["Ni", -10.38, -4.21, -3.87], ["Ni", -12.82, 0.88, -12.19], ["Ni", -5.02, 4.25, -7.31], ["Ni", -2.62, 5.95, -10.1], ["Ni", -10.44, -0.84, -15.04], ["Ni", -2.52, 4.22, -6.61], ["Ni", -5.06, 4.23, -1.71], ["Ni", -12.92, -0.84, -10.08], ["Ni", -10.4, -0.86, -9.34], ["Ni", -12.83, -2.54, -6.61], ["Ni", -15.39, 4.25, -12.9], ["Ni", -12.92, -0.84, -4.53], ["Ni", -10.37, -0.87, -3.84], ["Ni", -12.84, 4.23, -12.21], ["Ni", -15.38, 0.83, -7.32], ["Ni", -12.92, 2.54, -10.1], ["Ni", -10.37, 2.58, -9.39], ["Ni", -12.82, 0.85, -6.61], ["Ni", -10.28, 0.86, -12.9], ["Ni", -7.79, -4.25, -4.58], ["Ni", -15.46, 2.55, 1.68], ["Ni", -10.26, -2.55, -7.32], ["Ni", -7.76, -0.83, -10.03], ["Ni", -15.44, 5.87, -3.8], ["Ni", -7.68, -2.52, -6.61], ["Ag", -5.1, 4.31, -12.96], ["Ag", -7.8, 2.58, -10.06], ["Ag", -7.76, 2.54, -4.55], ["Ag", -7.69, 7.59, -6.59], ["Ag", -17.96, 4.25, -6.59], ["Ag", -7.69, 0.8, -12.18]]}, "notes_on_the_results": {"doubts": ["In r²SCAN, PBEsol and LDA a higher range of η moves the value by over 20%."]}, "run_times": ["relaxations with the learned potential PET-MAD, and not DFT, 4 runs (192 atoms): 33 to 1,327 s each on 4 vCPUs (AMD EPYC).", "PBEsol test for moments, in VASP, 4 runs (192 atoms): 791 to 1,831 s each on 32 vCPUs (AMD EPYC).", "PBEsol relaxation, in VASP, 5 runs (192 atoms): 592 to 6,074 s each on 32 vCPUs (AMD EPYC, Intel Xeon).", "r²SCAN single point with optical matrix elements, in VASP, 6 runs (192 atoms): 1,381 to 2,379 s each on 32 vCPUs (AMD EPYC, Intel Xeon).", "PBEsol single point with optical matrix elements, in VASP, 6 runs (192 atoms): 1,241 to 1,924 s each on 32 vCPUs (AMD EPYC, Intel Xeon).", "LDA single point with optical matrix elements, in VASP, 6 runs (192 atoms): 884 to 1,881 s each on 32 vCPUs (AMD EPYC, Intel Xeon)."]}